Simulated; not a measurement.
{"formula": "Gd2H2I3Br", "space_group": "P3m1", "property": "band gap", "method": {"name": "HSE06, without phonons or spin–orbit coupling, but for the values that name the coupling", "program": "dft", "known_error": "In our tests on 150 semiconductors to which it gave 1 to 4 eV, HSE06 missed the measured gap by 0.3 eV on average, and was up to about 1 eV too narrow in ionic ones."}, "notes": ["Whether the gap is direct is judged in the zone of the magnetic cell, which is twice as large as the crystal's primitive cell and folds its bands.", "That is with the moments along c, and is only an estimate, since a magnet's band edges may be other states in the two methods.", "The remaining notes are on the crystal's structure and ground state.", "r²SCAN+rVV10 can choose the wrong magnetic order, or give one to a crystal that really has none."], "structure": {"cell": {"a": 3.984, "c": 15.077}, "sites": [["Gd", "1a", 0, 0, 0], ["Gd", "1a", 0, 0, 0.4845], ["H", "1b", "1/3", "2/3", 0.4866], ["H", "1c", "2/3", "1/3", 0.9998], ["I", "1b", "1/3", "2/3", 0.1414], ["I", "1b", "1/3", "2/3", 0.8583], ["I", "1c", "2/3", "1/3", 0.6266], ["Br", "1c", "2/3", "1/3", 0.3606]], "relaxed_in": "r²SCAN+rVV10", "starting_structure": "a calculated one from the Open Quantum Materials Database"}, "values": {"band_gap_eV": 3.91, "gap_type": "indirect", "least_direct_gap_eV": 3.99, "band_gap_with_spin_orbit_eV": 3.57}, "ground_state": {"method": "r²SCAN+rVV10", "program": "dft", "energy_above_hull_meV_per_atom": 4, "band_gap_eV": 2.71, "band_gap_with_spin_orbit_eV": 2.37, "magnetic_order": "antiferromagnetic"}, "notes_on_the_results": {"notes": ["The gap with spin–orbit coupling is HSE06's, less the 0.34 eV that the coupling takes from the gap in r²SCAN+rVV10 on this structure."]}, "run_times": {"this_property": ["HSE06 single point with band energies (16 atoms, 18 k-points, bands at 7 k-points, spin-polarised): 2.7 min on 16 vCPUs (Intel Xeon)."]}}